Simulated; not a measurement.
{"formula": "Sr8AsP5", "space_group": "I-4", "property": "plasma frequency and Fermi velocity", "method": {"name": "r²SCAN+rVV10", "program": "The DFT code and BoltzTraP2 26.3.1", "known_error": "In our tests on 28 metals, its plasma frequencies missed the measured ones by 13% in the median and were mostly too high, most of all in the magnets Fe and FeSn, at 1.7 and 2.6 times the measured."}, "notes": ["BoltzTraP2 interpolated the bands from 192 irreducible k-points. The sums over the Fermi surface are at 300 K, without spin–orbit coupling. The plasma frequency is Drude's, unscreened. All electrons are taken to have one mean free path λ, which isn't calculated. Correlations that make electrons heavier are left out."], "values": {"plasma_frequency_eV": 1.72, "rms_fermi_velocity_1e5_m_per_s": 1.8, "resistivity_times_mean_free_path_1e-16_ohm_m2": 34.2, "lowest_plasma_frequency_eV": 1.71, "highest_plasma_frequency_eV": 1.72, "resistivity_times_mean_free_path_along_best_axis_1e-16_ohm_m2": 34.1, "resistivity_times_mean_free_path_along_worst_axis_1e-16_ohm_m2": 34.5}, "structure": {"cell": {"a": 9.256, "c": 9.233}, "sites": [["Sr", "8g", 0.0693, 0.1821, 0.3073], ["Sr", "8g", 0.0709, 0.3233, 0.944], ["As", "2a", 0, 0, 0], ["P", "2c", 0, 0.5, 0.25], ["P", "8g", 0.1256, 0.2505, 0.6257]], "relaxed_in": "r²SCAN+rVV10", "starting_structure": "a calculated one from the Alexandria database"}, "ground_state": {"method": "r²SCAN+rVV10", "program": "dft", "energy_above_hull_meV_per_atom": 57, "magnetic_order": "none"}, "notes_on_the_results": {"notes": ["The plasma frequency is 1.72 eV in the ab plane and 1.71 along c, with a root mean square of 1.72. On their own k-mesh, these sums have 0.98 states per eV and atom at the Fermi level.", "The resistivity times λ is 34.1 × 10⁻¹⁶ Ω m² in the ab plane and 34.5 along c, with a harmonic mean of 34.2.", "The remaining notes are on the crystal's structure and ground state.", "The ground state's Fermi level lies about 0.5 eV below a gap of about 2.0 eV, with 2 holes between them for every 14 atoms."]}, "run_times": {"this_property": ["r²SCAN+rVV10 single point with band energies, 5 runs (14 atoms, 108 k-points): from 12 s (bands at 32 k-points) to 46 s (bands at 192 k-points) on 16 vCPUs (AMD EPYC), summing to 2.5 min.", "BoltzTraP2, band interpolation and Boltzmann transport, 3 runs (14 atoms, 7 bands): from 3 s (32 irreducible k-points) to 4 s (192 irreducible k-points) on 4 vCPUs (AMD EPYC), summing to 11 s.", "Together these used 41 vCPU-minutes."]}}